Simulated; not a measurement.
{"formula": "Cs2UCl7", "space_group": "C2/c", "property": "electric field gradients and quadrupole couplings", "method": {"name": "r²SCAN+U (U = 1 eV on uranium)", "program": "dft", "known_error": "In our tests on 74 crystals, none a known magnet or with a U, 83 quadrupole couplings lay typically 10% from the measured ones, but small ones can be far off, and in four salts with nearly degenerate d orbitals Fe's Mössbauer splittings were mostly 1.6 to 3 times too large."}, "notes": ["The gradients are for atoms at rest. Vzz is the tensor's principal value of largest size. A coupling is the size of eQVzz/h, for the isotope's tabulated quadrupole moment Q (Stone, IAEA, INDC(NDS)-0833, 2021). A site's number counts its element's sites in the structure's order.", "Spin–orbit coupling is left out, which can move the gradients at and beside U. In our tests it moved some heavy elements' by next to nothing, and Bi's in Bi₂Se₃ by over half.", "The gradients are those of the magnetic state, whose order, uneven filling of the orbitals or slight distortion can give a site a gradient or an asymmetry that the structure's symmetry forbids. Where it makes a site's atoms differ, the largest is given. An NQR line leaves out the hyperfine field of that order, which would split it.", "The remaining notes are on the crystal's structure and ground state.", "The ground state's moments on uranium are the spins alone, without the orbital moments that spin–orbit coupling brings. The real moments on uranium, and their order, may be quite different, or they may vanish.", "In our tests on UO₂, CeO₂ and CeF₃, the gap in r²SCAN+U was about 1 to 3 eV too narrow (against the measured gaps in Chen and Kaltsoyannis, J. Phys. Chem. C 126, 11426, 2022; Lukens et al., Chemical Science, 2023; and Itoh et al., Journal of Luminescence, 2009).", "With spin–orbit coupling a gap in r²SCAN+U is usually too narrow, so it needn't be nearer the real one than the gap without.", "r²SCAN+U can choose the wrong magnetic order, or give one to a crystal that really has none."], "caution": "Some of these results are doubtful; see the notes after them.", "structure": {"cell": {"a": 18.038, "b": 8.317, "c": 12.442, "beta": 132.43}, "sites": [["Cs", "8f", 0.1502, 0.1653, 0.2335], ["U", "4e", 0, 0.7072, 0.25], ["Cl", "4e", 0, 0.3938, 0.25], ["Cl", "8f", 0.0839, 0.0223, 0.9196], ["Cl", "8f", 0.0925, 0.3001, 0.6616], ["Cl", "8f", 0.1686, 0.3774, 0.0064]], "relaxed_in": "r²SCAN+U (U = 1 eV on uranium)", "starting_structure": "a calculated one from the Alexandria database"}, "values": {"sites": {"Cs": {"Vzz_1e21_V_per_m2": -4.95, "asymmetry": 0.8, "isotope": "133Cs", "quadrupole_coupling_size_MHz": 0.411, "highest_NQR_line_MHz": 0.082}, "U": {"Vzz_1e21_V_per_m2": null}, "Cl1": {"Vzz_1e21_V_per_m2": 8.09, "asymmetry": 0.88, "Vzz_axis": "along b (towards a neighbouring U)", "isotope": "35Cl", "quadrupole_coupling_size_MHz": 16.0, "highest_NQR_line_MHz": 8.95}, "Cl2": {"Vzz_1e21_V_per_m2": 8.42, "asymmetry": 0.74, "Vzz_axis": "towards a neighbouring U", "isotope": "35Cl", "quadrupole_coupling_size_MHz": 16.6, "highest_NQR_line_MHz": 9.04}, "Cl3": {"Vzz_1e21_V_per_m2": 5.91, "asymmetry": 0.19, "Vzz_axis": "towards a neighbouring U", "isotope": "35Cl", "quadrupole_coupling_size_MHz": 11.7, "highest_NQR_line_MHz": 5.87}, "Cl4": {"Vzz_1e21_V_per_m2": 8.37, "asymmetry": 0.68, "Vzz_axis": "towards a neighbouring U", "isotope": "35Cl", "quadrupole_coupling_size_MHz": 16.5, "highest_NQR_line_MHz": 8.88}}}, "ground_state": {"method": "r²SCAN+U", "program": "dft", "energy_above_hull_meV_per_atom": 48, "magnetic_order": "ferromagnetic", "kind_of_order_is_decided_in_this_method": false}, "notes_on_the_results": {"notes": ["In 10²¹ V/m², Vzz comes out as −9.34 (asymmetry 0.33) at U. That isn't given as a value, since the f shell may be partly filled, and this calculation can't be relied on for which of its orbitals are filled.", "By Löwdin's projections, Cl1's p orbital along the axis of Vzz holds 1.66 electrons, and the two across it 1.82 each on average; Cl2's p orbital along the axis of Vzz holds 1.71 electrons, and the two across it 1.84 each on average; Cl4's p orbital along the axis of Vzz holds 1.67 electrons, and the two across it 1.82 each on average. These counts move charge from anions to cations, so they compare only between sites with like neighbours, and to about 0.03 electron. In our tests an imbalance of under 0.2 electron followed the gradient poorly.", "Where the asymmetry is near 1, Vzz's sign and axis say little.", "The remaining notes are on the crystal's structure and ground state.", "The magnetic order is undecided, since the lowest states are too close to rank with confidence.", "The electrons with a U may settle in several states, and this is the lowest that a search found in this cell."]}, "run_times": {"this_property": ["r²SCAN+U single point with electric field gradients (20 atoms, 60 k-points, spin-polarised): 59 s on 16 vCPUs (Intel Xeon).", "r²SCAN+U single point (20 atoms, 60 k-points, spin-polarised): 1.8 min on 16 vCPUs (Intel Xeon).", "Together these used 45 vCPU-minutes."]}}